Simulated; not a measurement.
{"step": "AlH3I* → AlH2I* + H*", "face": "γ-TiAl(110)", "about": "Part of a network of reactions for the thermal atomic layer deposition of TiAl on itself. The slab was cut from the crystal at rev-vdW-DF2's lattice (a = 2.808, c = 4.064 Å), and is 8.4 Å thick, with its lowest 57% of atoms held and Al outermost. Its indices are those of the usual four-atom cell, whose a is √2 times that one. In rev-vdW-DF2 it had the lowest surface energy, by only 1 to 3%, of 8 endings of 5 low-index faces that aren't polar, each in its smallest cell, at chemical potentials midway between those of the film's equilibria with its two neighbouring solids. In rev-vdW-DF2's tests of this slab with Cl, CO and an adatom, a finer k-mesh than the energies' moved an energy of adsorption by up to 0.02 eV (1.3%), a wider cell (where the site was the same) by 0.02 eV (1.4%), and more held layers by 0.09 eV (6.0%), where the percentages are of those energies' mean size. The film is taken to be this form of the crystal, though it may grow in another, or be amorphous. The clean slab has no moment in rev-vdW-DF2, but r²SCAN+rVV10 has a magnetic state that is 5 meV an atom lower, which isn't used.", "method": "Plane-wave PAW DFT in our DFT code. rev-vdW-DF2 made the structures and vibrations, from starts that learned potentials proposed, and r²SCAN+rVV10, optB88-vdW and RPBE are single points on those structures. optB88-vdW is close kin to rev-vdW-DF2, so their agreement shows little, and RPBE has no dispersion, so it binds large fragments too weakly. A star marks what is adsorbed. Each fragment is alone in its cell on a clean face, where a film that grows is crowded and rough. Energies are electronic, with no zero-point energy unless they say so. The slab is Al48Ti36, with its lowest 48 atoms held, in a cell of 1.37 nm² by 25 Å, with a dipole correction. Its k-mesh is 2×2 shifted for structures and 3×3 for energies, which are extrapolated from a Gaussian smearing of 0.2 eV. Each energy had a search for lower electronic states. rev-vdW-DF2's also tested for a magnet, and the other methods have spin only where it found one. Wavenumbers are with the slab held still, so by the reduced mass the stretch of a bond to one of its atoms is too low, by up to about half where that atom is much the lighter. Reactants and products are each at their lowest found, and apart, from runs that aren't among those timed here. Atoms count as bonded within 1.22 times the sum of their covalent radii plus 0.1 Å, and hollows of different stacking aren't told apart.", "search": "The learned potential PET-MAD began 18 scans and 40 guesses with the bonds half made, and refined the lowest, which it also tried at 24 other places. Another learned potential climbed from 32 copies of the lowest tops. DFT tried 2 of the lowest paths, and a lower one may exist. Moves between sites and conformers are taken to be faster than the step. One calculator jumped between all these structures, which is the likely cause of any warning on its trajectory's energy.", "known_errors": ["Against 15 barriers of small molecules on Ru, Rh, Ir and NiAl, derived from measurements (three are those of functionals that match molecular beams, one of them RPBE), the mean absolute error was 0.41 eV (46% of the mean size) in rev-vdW-DF2, 0.50 (55%) in r²SCAN+rVV10, 0.35 (39%) in optB88-vdW and 0.16 (18%) in RPBE. On average rev-vdW-DF2 put the 7 from the gas 0.56 eV (77%) too low, the 5 splittings on the surface 0.29 eV (31%) too low and the 3 recombinations 0.28 eV (22%) too high. In rev-vdW-DF2, 29 differences between them of over 0.2 eV (0.87 on average) were 58% off, and 86% had the right sign. So rev-vdW-DF2 missed our pass mark (0.2 eV and 25%, with differences under 50% off and 85% right in sign). RPBE met it. Trends between faces are barely tested. No measured case had a halogen, a precursor or a large ligand, or was on Mo or a silicide.", "In all 26 whole reactions that were checked against tabulated enthalpies (of metal halides, carbonyls and RuO₄), all four methods put the way from the gaseous precursor to the film too far uphill, by a mean 1.6 to 1.9 eV a molecule (47% to 57% of the mean size). Their spread doesn't show this error, and how it's shared among the steps is unknown.", "A random 162 steps were searched again on PET-MAD alone, about three times as hard and from another seed. In rev-vdW-DF2 its top was over 0.1 eV lower (about 14% of a typical barrier) in 24, and that much higher in 11. Only 10 of the lower ones were converged saddles that lead to the products, and those were at most 0.5 eV lower.", "As a test of the program alone, VASP made r²SCAN+rVV10 single points on the same structures for 1099 steps of smaller fragments without spin. Its barriers differed from our DFT code's by a mean 0.004 eV (0.6% of their mean size), and by at most 0.03."], "outcome": "The top is a saddle that was converged on DFT's forces, with a negative curvature along its mode. DFT relaxations from its two sides gave the structures before and after it. Those could stop at 0.05 eV/Å, so either may be a shelf and no true minimum.", "top_above_the_reactants_eV": {"rev-vdW-DF2": 0.13, "r²SCAN+rVV10": 0.13, "optB88-vdW": 0.19, "RPBE": 0.2, "range": "0.07 eV, 43% of their mean size (0.06 eV without RPBE)"}, "reaction_energy_eV": {"rev-vdW-DF2": -0.31, "r²SCAN+rVV10": -0.32, "optB88-vdW": -0.26, "RPBE": -0.22, "range": "0.10 eV, 36% of their mean size (0.06 eV without RPBE)", "signs": "agree"}, "rates": {"about": "By transition-state theory, at kT/h over the highest in free energy of the top and the two sides, with no tunnelling, diffusion or count of equivalent paths. Where two fragments meet, a constant is per site, and is to be multiplied by both coverages. The adsorbate's atoms vibrate harmonically on a rigid slab, with imaginary modes and those under 50 cm⁻¹ raised to that, which understates the entropy of what is loosely bound.", "°C": [200, 300, 400], "forward": {"rev-vdW-DF2_zero_point_change_to_the_top_eV": -0.08, "rev-vdW-DF2_prefactor_over_the_top_at_300_°C_per_s": "8.1e+12", "log10_rate_constant_per_s": {"rev-vdW-DF2": [12.3, 12.4, 12.5], "r²SCAN+rVV10": [12.2, 12.4, 12.5], "optB88-vdW": [11.6, 11.9, 12.1], "RPBE": [11.5, 11.8, 12.0], "range": [0.8, 0.6, 0.5], "range_without_RPBE": [0.7, 0.5, 0.4]}}, "backward": {"rev-vdW-DF2_zero_point_change_to_the_top_eV": -0.08, "rev-vdW-DF2_prefactor_over_the_top_at_300_°C_per_s": "9.2e+12", "log10_rate_constant_per_s": {"rev-vdW-DF2": [9.2, 9.9, 10.4], "r²SCAN+rVV10": [9.0, 9.7, 10.3], "optB88-vdW": [9.0, 9.8, 10.3], "RPBE": [9.3, 10.0, 10.5], "range": [0.3, 0.3, 0.2], "range_without_RPBE": [0.2, 0.2, 0.1]}}}, "in_rev-vdW-DF2": {"apart": {"AlH3I*": "Al to 4 Al and 1 Ti; H to 1 Al (×2); H to 2 Ti", "AlH2I*": "Al to 4 Al and 1 Ti; H to 1 Al and 2 Ti; H to 1 Al", "H*": "H to 1 Al and 2 Ti"}, "along_the_path": {"before": {"eV_against_the_top_on_the_structures_mesh": -0.03, "parting_Al1–H3_Å": 1.91, "bonded": "Al to 2 Al and 2 Ti; H to 1 Al and 1 Ti (×2); H to 1 Al"}, "top": {"eV_against_the_top_on_the_structures_mesh": 0.0, "parting_Al1–H3_Å": 2.29, "bonded": "Al to 2 Al and 2 Ti; H to 1 Ti; H to 1 Al and 1 Ti; H to 1 Al"}, "after": {"eV_against_the_top_on_the_structures_mesh": -0.28, "parting_Al1–H3_Å": 3.19, "bonded": "Al to 2 Al and 2 Ti; H to 1 Al and 1 Ti; H to 1 Al and 2 Ti; H to 1 Al"}}, "at_the_top": {"bonds_to_the_slab_Å": {"Al1–Al(s)": [2.57, 2.68], "Al1–Ti(s)": [2.71, 2.75], "H2–Ti(s)": [1.88], "H3–Al(s)": [1.84], "H3–Ti(s)": [1.89], "H4–Al(s)": [1.74]}, "own_bonds_Å": {"Al1–H2": 1.9, "Al1–H4": 1.78, "Al1–I5": 2.54}, "bader_charge_e": -1.99, "bader_charges_e": {"Al1": 1.07, "H2": -0.76, "H3": -0.74, "H4": -0.86, "I5": -0.7}, "work_function_eV": {"clean": 4.29, "with_it": 4.54}, "d_band_centre_of_the_bonded_atoms_when_clean_eV": 1.13, "largest_move_of_a_slab_atom_Å": 0.48, "wavenumbers_cm-1": "438i 21 23 92 137 273 379 485 599 739 834 1133 1196 1244 1310", "structure_Å": "Al1 0.00 0.00 1.21; H2 -0.40 1.77 0.65; H3 -0.40 -2.14 0.48; H4 -1.68 -0.03 1.77; I5 1.25 -0.09 3.42; Ti(s) 0.10 -1.37 -1.18; Ti(s) 0.09 1.38 -1.12; Al(s) -2.35 0.00 0.16; Al(s) 2.39 0.00 0.00; Al(s) -2.05 -2.79 -0.02"}}, "doubts": ["Some of these results are doubtful; see the notes after them."], "notes_on_the_results": {"doubts": ["AlH3I* is 0.12 eV higher in rev-vdW-DF2 in the lowest pose found with no bond past the usual limit.", "AlH2I* is 0.13 eV higher in rev-vdW-DF2 in the lowest pose found with no bond past the usual limit."]}, "run_times": ["a search for a fragment's poses with the learned potential PET-MAD (89 atoms): 220 s on 16 vCPUs (AMD EPYC).", "a search for a step's saddles with the learned potential PET-MAD (89 atoms): 482 s on 16 vCPUs (AMD EPYC).", "rev-vdW-DF2 search for a saddle and its ends in our DFT code, with the learned potential PET-MAD choosing the steps, 2 runs (89 atoms): 261 to 325 s each on 16 vCPUs (AMD EPYC, Intel Xeon).", "rev-vdW-DF2 relaxation of a slab in our DFT code (84 atoms): 24 s on 16 vCPUs (AMD EPYC).", "rev-vdW-DF2 single point on a slab in our DFT code, with a search for lower electronic states, 3 runs (84 to 89 atoms): 22 to 527 s each on 16 vCPUs (AMD EPYC, Intel Xeon).", "r²SCAN+rVV10 single point on a slab in our DFT code, with a search for lower electronic states, 2 runs (84 to 89 atoms): 85 to 169 s each on 16 vCPUs (AMD EPYC).", "optB88-vdW single point on a slab in our DFT code, with a search for lower electronic states, 2 runs (84 to 89 atoms): 35 to 84 s each on 16 vCPUs (AMD EPYC).", "RPBE single point on a slab in our DFT code, with a search for lower electronic states, 2 runs (84 to 89 atoms): 26 to 88 s each on 16 vCPUs (AMD EPYC, Intel Xeon).", "searches for saddles and their ends with a learned potential, and not DFT (89 atoms): 7 s on one shared H100.", "rev-vdW-DF2 force constants of an adsorbate by finite differences in our DFT code (89 atoms): 364 s on 16 vCPUs (AMD EPYC)."]}